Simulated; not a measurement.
{"material": "Pm-3m HfIr₃(100) on Im-3m V(100)", "family": "joints between two conductors", "design": {"substrate": "V", "film": "HfIr3", "fit": 1}, "method": "One abrupt interface between two stoichiometric slabs in vacuum, at 0 K, with the film strained to the substrate. Indices are on the axes of each space group's standard setting. Each crystal was relaxed beforehand in r²SCAN+rVV10 in VASP. The learned potential PET-MAD ranked its faces and endings, and with D3 chose the arrangement, and but for magnetic metals and some other magnets set the film's thinning and inner displacements and each slab's far face, which DFT holds as they are. r²SCAN+rVV10 in our DFT code (PAW, 480 eV, dipole correction) relaxed up to 6 Å on each side of the interface, and the same atoms of each slab alone, for up to three pairs of endings. The values are those of the pair with the highest work of separation less the cost of its two cuts, which is the potential's less what the bare slabs gain in DFT.", "check_against_measurements": {"summary": "The works were compared with published values for 30 pairs. The 6 pairs of solid elements, whose values rest on estimated surface energies, were 0.27 J/m² off (root mean square), but the 24 of a metal on a carbide, nitride or boride, mostly measured as liquid drops and then raised by 28% (the median by which the solid metals' calculated surface energies exceed their liquids' measured surface tensions), were 1.3 J/m² too high on average, and their differences hardly beat predicting none (1.15 against 1.26 J/m²). The work functions of 41 faces, nearly all of elements, were 0.31 eV off, and 0.11 eV too low on average. Works between other compounds, and the distance, are unchecked. About a fifth of the library was added after this comparison: most of its magnets, ordered alloys and semimetals, every crystal of over 24 atoms, and those with Pr, Nd or a noble gas.", "properties": {"work of separation": {"bar": "missed, with an error in a change of 1.18 J/m², against a bar of 0.45 and 1.44 for predicting no change", "least_change_taken_as_resolved": "1.45 J/m²"}, "contact potential": {"bar": "missed, with an error in a change of 0.41 eV, against a bar of 0.30 and 0.82 for predicting no change", "least_change_taken_as_resolved": "0.45 eV"}}}, "warnings": ["V is taken to have no magnetic order, and so has no spin here, whether or not r²SCAN would give it a moment.", "Nothing tests how far the two crystals would react in time, or whether this interface could be grown. Other faces, endings or oxygen contents can give very different values."], "substrate": {"formula": "V", "space_group": "Im-3m", "lattice_lengths_A": [2.979, 2.979, 2.979], "face": "(100)", "cells_in_the_ending": 1, "outer_planes_before_relaxing": "V, V at 1.5 Å, V at 3.0 Å", "bare_work_function_eV": 3.86}, "film": {"formula": "HfIr3", "space_group": "Pm-3m", "lattice_lengths_A": [3.926, 3.926, 3.926], "face": "(100)", "cells_in_the_ending": 1, "outer_planes_before_relaxing": "Ir₂, HfIr at 2.0 Å", "on_the_relaxed_bare_face": "each element's outermost atom lies at a depth of 0.0 Å for Ir and 1.8 Å for Hf", "note": "The lattice lengths are the unstrained crystal's, and the bare levels the strained film's.", "bare_work_function_eV": 5.15}, "fit": "5 cells of HfIr₃(100) on 9 of V(100), with [02-1] along [001], in 79.9 Å² and 132 atoms; the film is strained by +1.8% and +1.8% in the plane and −1.4% along its normal", "values": {"work_of_separation_J_per_m2": 6.22, "shortest_distance_across_A": 2.4, "contact_potential_eV": 1.29}, "standard_errors": {}, "definitions": {"work_of_separation_J_per_m2": "The energy to part the interface into two relaxed slabs, with the film still strained.", "shortest_distance_across_A": "The shortest distance between an atom of the substrate and one of the film.", "contact_potential_eV": "The film's work function less the substrate's, on the bare faces that join."}, "search": ["the learned potential PET-MAD, with D3's dispersion, relaxed 32 placings of 2 pairs of endings, and has a work of separation of 6.84 J/m² for this one", "HfIr₃ ends, before relaxing and in one cell of its face, in Ir₂, HfIr at 2.0 Å"], "other_endings": [], "bonding": "shortest distance across 2.40 Å (Ir–V, the film's atom first); contacts within 1.17 times their covalent radii and 0.7 Å of both atoms' shortest: Ir–V 50.1 per nm² at 2.40–3.03 Å", "structure": {"cell_A": [[8.937, 0.0, 0.0], [0.0, 8.937, 0.0], [0.0, 0.0, 35.84]], "symbols": "V V V V V V V V V V V V V V V V V V V V V V V V V V V V V V V V V V V V V V V V V V V V V V V V V V V V V V V V V V V V V V V V V V V V V V V V Hf Ir Ir Ir Hf Ir Ir Ir Hf Ir Ir Ir Hf Ir Ir Ir Hf Ir Ir Ir Hf Ir Ir Ir Hf Ir Ir Ir Hf Ir Ir Ir Hf Ir Ir Ir Hf Ir Ir Ir Hf Ir Ir Ir Hf Ir Ir Ir Hf Ir Ir Ir Hf Ir Ir Ir Hf Ir Ir Ir", "substrate_atoms": 72, "positions_from_the_learned_potential_A": [[1.49, 1.48, 7.04], [8.94, 2.97, 8.38], [1.49, 1.49, 9.88], [8.94, 8.94, 11.4], [1.48, 1.52, 12.85], [0.09, 0.11, 14.39], [1.51, 1.65, 15.64], [0.68, 0.54, 17.43], [1.49, 4.46, 7.04], [8.94, 5.95, 8.38], [1.49, 4.47, 9.88], [8.94, 2.98, 11.4], [1.46, 4.51, 12.87], [8.83, 3.07, 14.38], [1.33, 4.68, 15.91], [8.42, 3.66, 17.43], [1.49, 7.44, 7.04], [8.94, 8.93, 8.38], [1.49, 7.44, 9.88], [8.94, 5.96, 11.4], [1.52, 7.48, 12.87], [0.06, 6.05, 14.34], [1.69, 7.62, 15.91], [0.08, 6.62, 17.41], [4.47, 1.48, 7.04], [2.98, 2.97, 8.38], [4.47, 1.49, 9.88], [2.98, 8.94, 11.4], [4.48, 1.46, 12.85], [3.07, 8.88, 14.34], [4.44, 1.35, 15.64], [3.64, 8.88, 17.41], [4.47, 4.46, 7.04], [2.98, 5.95, 8.38], [4.47, 4.47, 9.88], [2.98, 2.98, 11.4], [4.43, 4.44, 12.87], [2.89, 3.04, 14.34], [4.28, 4.31, 15.91], [2.34, 3.06, 17.41], [4.47, 7.44, 7.04], [2.98, 8.93, 8.38], [4.47, 7.44, 9.88], [2.98, 5.96, 11.4], [4.5, 7.41, 12.87], [2.98, 5.96, 14.44], [4.64, 7.25, 15.91], [2.99, 5.97, 17.4], [7.44, 1.48, 7.04], [5.96, 2.97, 8.38], [7.45, 1.49, 9.88], [5.96, 8.94, 11.4], [7.45, 1.49, 12.89], [6.06, 8.86, 14.39], [7.45, 1.5, 15.96], [6.49, 8.28, 17.43], [7.44, 4.46, 7.04], [5.96, 5.95, 8.38], [7.45, 4.47, 9.88], [5.96, 2.98, 11.4], [7.42, 4.46, 12.85], [5.87, 2.88, 14.39], [7.3, 4.5, 15.64], [5.3, 2.46, 17.42], [7.44, 7.44, 7.04], [5.96, 8.93, 8.38], [7.45, 7.44, 9.88], [5.96, 5.96, 11.4], [7.48, 7.46, 12.85], [5.91, 5.87, 14.34], [7.6, 7.44, 15.64], [5.9, 5.32, 17.41], [1.2, 0.61, 28.8], [0.3, 6.86, 28.8], [2.09, 7.76, 26.92], [8.35, 8.65, 26.92], [1.19, 0.61, 24.93], [0.3, 6.86, 24.97], [2.1, 7.74, 23.0], [8.35, 8.64, 23.01], [1.22, 0.57, 21.13], [0.33, 6.87, 21.06], [1.97, 7.73, 18.9], [8.26, 8.63, 19.18], [2.98, 5.97, 28.8], [2.09, 3.29, 28.8], [3.88, 4.18, 26.92], [1.2, 5.08, 26.92], [2.98, 5.97, 24.93], [2.09, 3.29, 24.97], [3.87, 4.2, 23.0], [1.22, 5.09, 23.0], [2.98, 5.97, 21.02], [2.09, 3.31, 21.06], [4.0, 4.21, 18.9], [1.22, 4.96, 18.89], [6.56, 7.76, 28.8], [5.67, 5.07, 28.8], [7.45, 5.97, 26.92], [4.77, 6.86, 26.92], [6.55, 7.76, 24.93], [5.66, 5.08, 24.97], [7.45, 5.97, 23.01], [4.75, 6.85, 23.0], [6.52, 7.74, 21.13], [5.64, 5.07, 21.06], [7.45, 5.97, 19.13], [4.75, 6.98, 18.9], [8.34, 4.19, 28.8], [7.45, 1.5, 28.8], [0.31, 2.4, 26.92], [6.56, 3.29, 26.92], [8.34, 4.19, 24.93], [7.45, 1.5, 24.97], [0.31, 2.4, 23.01], [6.56, 3.3, 23.01], [8.38, 4.21, 21.13], [7.45, 1.5, 21.1], [0.33, 2.31, 19.19], [6.64, 3.31, 19.18], [4.77, 2.4, 28.8], [3.88, 8.65, 28.8], [5.67, 0.61, 26.92], [2.98, 1.5, 26.92], [4.77, 2.4, 24.93], [3.88, 8.65, 24.97], [5.65, 0.61, 23.01], [2.98, 1.5, 23.01], [4.74, 2.43, 21.13], [3.88, 8.63, 21.06], [5.64, 0.69, 19.19], [2.98, 1.5, 19.13]], "relaxed_positions_A": [[1.49, 1.48, 7.04], [8.94, 2.97, 8.38], [1.49, 1.49, 9.88], [8.94, 8.94, 11.4], [1.45, 1.52, 12.86], [0.08, 0.12, 14.38], [1.52, 1.66, 15.66], [0.74, 0.5, 17.43], [1.49, 4.46, 7.04], [8.94, 5.95, 8.38], [1.49, 4.47, 9.88], [8.94, 2.98, 11.4], [1.45, 4.51, 12.87], [8.82, 3.06, 14.38], [1.32, 4.7, 15.91], [8.45, 3.73, 17.42], [1.49, 7.44, 7.04], [8.94, 8.93, 8.38], [1.49, 7.44, 9.88], [8.94, 5.96, 11.4], [1.53, 7.49, 12.87], [0.05, 6.04, 14.34], [1.72, 7.63, 15.91], [0.11, 6.65, 17.45], [4.47, 1.48, 7.04], [2.98, 2.97, 8.38], [4.47, 1.49, 9.88], [2.98, 8.94, 11.4], [4.51, 1.46, 12.86], [3.06, 8.9, 14.34], [4.44, 1.33, 15.66], [3.67, 8.84, 17.45], [4.47, 4.46, 7.04], [2.98, 5.95, 8.38], [4.47, 4.47, 9.88], [2.98, 2.98, 11.4], [4.43, 4.43, 12.86], [2.9, 3.03, 14.34], [4.25, 4.3, 15.91], [2.3, 3.09, 17.44], [4.47, 7.44, 7.04], [2.98, 8.93, 8.38], [4.47, 7.44, 9.88], [2.98, 5.96, 11.4], [4.51, 7.41, 12.87], [2.98, 5.96, 14.44], [4.65, 7.23, 15.91], [2.98, 5.97, 17.45], [7.44, 1.48, 7.04], [5.96, 2.97, 8.38], [7.45, 1.49, 9.88], [5.96, 8.94, 11.4], [7.45, 1.49, 12.88], [6.07, 8.86, 14.39], [7.45, 1.5, 16.02], [6.45, 8.21, 17.43], [7.44, 4.46, 7.04], [5.96, 5.95, 8.38], [7.45, 4.47, 9.88], [5.96, 2.98, 11.4], [7.42, 4.43, 12.86], [5.88, 2.87, 14.38], [7.28, 4.5, 15.66], [5.23, 2.5, 17.42], [7.44, 7.44, 7.04], [5.96, 8.93, 8.38], [7.45, 7.44, 9.88], [5.96, 5.96, 11.4], [7.48, 7.49, 12.86], [5.91, 5.88, 14.34], [7.62, 7.42, 15.66], [5.85, 5.28, 17.45], [1.2, 0.61, 28.79], [0.31, 6.86, 28.79], [2.09, 7.75, 26.92], [8.35, 8.65, 26.92], [1.19, 0.61, 24.92], [0.3, 6.86, 24.97], [2.1, 7.75, 23.01], [8.35, 8.64, 23.02], [1.22, 0.58, 21.14], [0.32, 6.87, 21.06], [1.95, 7.72, 18.92], [8.24, 8.66, 19.18], [2.98, 5.97, 28.79], [2.09, 3.28, 28.79], [3.88, 4.18, 26.92], [1.2, 5.07, 26.92], [2.98, 5.97, 24.92], [2.09, 3.28, 24.97], [3.87, 4.19, 23.01], [1.2, 5.08, 23.01], [2.98, 5.97, 21.05], [2.08, 3.3, 21.06], [4.01, 4.21, 18.92], [1.23, 4.94, 18.92], [6.56, 7.75, 28.79], [5.67, 5.07, 28.79], [7.46, 5.96, 26.92], [4.77, 6.86, 26.92], [6.56, 7.76, 24.92], [5.67, 5.07, 24.97], [7.45, 5.97, 23.02], [4.76, 6.85, 23.01], [6.53, 7.73, 21.14], [5.65, 5.06, 21.06], [7.45, 5.97, 19.11], [4.74, 7.0, 18.92], [8.35, 4.18, 28.79], [7.46, 1.49, 28.79], [0.31, 2.39, 26.92], [6.56, 3.28, 26.92], [8.34, 4.18, 24.92], [7.45, 1.5, 24.97], [0.32, 2.39, 23.02], [6.56, 3.3, 23.02], [8.37, 4.2, 21.14], [7.45, 1.5, 21.13], [0.29, 2.29, 19.18], [6.66, 3.28, 19.18], [4.77, 2.39, 28.79], [3.88, 8.64, 28.79], [5.67, 0.6, 26.92], [2.99, 1.5, 26.92], [4.77, 2.39, 24.92], [3.88, 8.65, 24.97], [5.65, 0.6, 23.02], [2.98, 1.5, 23.02], [4.75, 2.42, 21.14], [3.89, 8.63, 21.06], [5.67, 0.71, 19.18], [2.98, 1.5, 19.11]], "largest_force_eV_per_A": 0.043}, "run_times": ["structure search with the learned potential PET-MAD and D3 (132 atoms): 304 s on 16 vCPUs (AMD EPYC).", "r²SCAN+rVV10 relaxation of a slab in our DFT code, 3 runs (60 to 132 atoms): 35 to 361 s each on 16 vCPUs (AMD EPYC, Intel Xeon).", "r²SCAN+rVV10 single point of a slab in our DFT code, 3 runs (60 to 132 atoms): 35 to 372 s each on 16 vCPUs (AMD EPYC, Intel Xeon)."]}